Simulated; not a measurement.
{"formula": "LaAuAl3", "space_group": "I4mm", "property": "optical response and colour of a metal", "method": {"name": "r²SCAN", "program": "dft", "known_error": "In our tests on 21 metals, its reflectance near 633 nm missed the measured one by 4 percentage points in the median, but by 19 to 28 in copper, TiN and AuAl₂, and in an earlier test by 38 in VN."}, "notes": ["The spectrum is that of independent particles, without local fields or spin–orbit coupling. The free electrons' damping isn't calculated, but taken as 0.1 eV. The transitions between bands are smeared by 0.1 eV, and their lifetimes, which would smooth peaks and dips, are left out.", "A reflectance is a flat surface's at normal incidence, and the colour is that of its mirror reflection in daylight. They and ε are means over polarisations. The film is free-standing and has that mean ε, and the sunlight is AM1.5G. The sphere is far smaller than the wavelength, and a value for a range is a mean over photon energy.", "r²SCAN puts the filled d bands of Au too high, so any transitions from them begin too low, in a true metal by some tenths of an eV. r²SCAN misplaces the f levels of La, so the transitions from or to them are unreliable.", "The lowest plasmon is taken as the first energy at which ε₁ rises through zero with an ε₂ under 2, or under 5 if that zero is sharp. The strongest peak of energy loss can lie far higher. Over 8 eV ε₁ often grazes zero, so the plasmon can be many eV wide, and another zero could have counted. Its energy hasn't been tested against measurement."], "structure": {"cell": {"a": 4.368, "c": 10.927}, "sites": [["La", "2a", 0, 0, 0], ["Au", "2a", 0, 0, 0.3605], ["Al", "2a", 0, 0, 0.5902], ["Al", "4b", 0, 0.5, 0.2385]], "relaxed_in": "r²SCAN", "starting_structure": "a calculated one from the Materials Project"}, "values": {"unscreened_plasma_energy_of_free_electrons_eV": 4.16, "least_unscreened_plasma_energy_over_polarisations_eV": 3.95, "polarisation_of_plasmon_and_onset": "none, as they are those of the mean ε", "lowest_plasmon_eV": 13.23, "interband_onset_eV": null, "reflectance_percent": {"450 nm": 54, "550 nm": 57, "633 nm": 60, "650 nm": 60}, "permittivity_at_633_nm": {"ε1": -3.8, "ε2": 25}, "interband_ε2": {"0.5 eV": 13, "0.75 eV": 48, "1 eV": 39, "1.25 eV": 34, "1.5 eV": 29, "2 eV": 24, "3 eV": 16, "5 eV": 7.9}, "plasmonic_quality_−ε1/ε2_at_633_nm": 0.15, "colour_CIELAB": {"L*": 80, "a*": 1, "b*": 2, "C*": 2}, "sunlight_absorbed_by_an_opaque_piece_percent": 41, "daylight_through_a_10_nm_film_percent": 20, "width_of_hyperbolic_range_eV": 0.0, "absorption_of_a_small_sphere_in_water_um2_per_um3": {"400 to 700 nm": 14, "700 to 1350 nm": 4.4}, "mean_interband_ε2_from_800_to_2500_nm": 35}, "ground_state": {"method": "r²SCAN", "program": "dft", "energy_above_hull_meV_per_atom": 0, "magnetic_order": "none"}, "notes_on_the_results": {"notes": ["The free electrons' plasma energy is 4.16 eV (4.3 across c and 4.0 along c). The mean ε₁ first rises through zero at 0.53 eV, but with an ε₂ of 27 that is too damped to count as a plasmon. The lowest zero that is sharp, or has little loss, is the plasmon at 13.23 eV.", "Up to 8 eV, the mean ε₂ of the transitions between bands has a local peak of 52 at 0.8 eV. It is already over 1 at 0.3 eV, the lowest energy that is looked at, so no onset is given. A clear window, in which it stays under 1 just above the plasmon, is looked for only where the plasmon lies under 5 eV.", "At 633 nm, by axis, ε is −6.2 + 28i across c and 1.1 + 19i along c. Depending on the polarisation, it reflects 63% across c and 52% along c, a contrast of 11 points.", "The absorption of a small sphere of it in water has no strong, clear peak between 0.5 and 5 eV, but rises to 66 μm² per μm³ by 5 eV. The sphere's plasmon needs ε₁ near −3.5 and a small ε₂.", "From 1.73 eV to 2.79 eV, ε₁ is negative for one polarisation and positive for another, and that is the widest of several such stretches. But to count as hyperbolic it has to be larger in size than ε₂ in both, and no such range is 0.05 eV wide. Within that stretch it comes nearest at 2.36 eV, where ε is −5.0 + 21i across c and 1.6 + 18i along c."]}, "run_times": {"this_property": ["r²SCAN single point with independent-particle optics (5 atoms, 576 k-points, 43 empty bands): 4.9 min on 4 vCPUs (AMD EPYC)."]}}